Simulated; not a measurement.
{"property": "core-level binding energies and their shifts (XPS)", "surface": "GaN(10-10), with one F on each top Ga and one H on each top N", "species": "HfCl4 (hafnium tetrachloride), after a reaction on the surface. It has become Cl4FHf (with F from the slab, bonded to the surface's F and Ga). Within the slab 1 Ga–F bond opened.", "structure_from": "r²SCAN+rVV10 in our DFT code relaxed it, after a search with a learned potential. That search was for the whole adsorbate and met this product on the way, so other products may lie lower, and the barrier to it wasn't calculated. In that functional it lies at -1.72 eV from the clean slab and the free adsorbate.", "series": ["Core levels of the products of the adsorption of the compounds MCl4 on GaN(10-10), with one F on each top Ga and one H on each top N, changing the central atom M", "Core levels of the products of the adsorption of HfCl4 on GaN(10-10), changing how the surface is ended"], "slab": "The slab was cut from the bulk crystal, with 4 bilayers and the same ending on its back. That and the lowest 2 bilayers are held. The best arrangements from annealing with the learned potential PET-MAD-S were at most 0.01 eV lower in DFT. Here its cell has 48 Ga, 48 N, 12 F, 12 H, Hf and 4 Cl in all, on 0.99 nm², which makes 1.01 of the added species per nm².", "definition": "A binding energy is the energy that takes one electron out of that atom's core shell, with the other electrons relaxed and the nuclei held, as in the main line of an X-ray photoelectron spectrum (XPS). It counts from the clean face's vacuum level, with the substrate's own lines held where they are on the clean face, as spectra are aligned in practice. A measured spectrum counts from the sample's Fermi level, and so lies several eV lower, so it's the distances between the lines here, the substrate's included, that compare with one. A shift is this line less the other, so that a positive one is a higher binding energy. Its initial-state part is the change in the depth of the shell's Kohn–Sham level without a hole, and its final-state part is the rest, which is negative where the hole is better screened. Satellites, multiplets and vibrations are left out.", "method": "Plane-wave PAW DFT in VASP 6.6.1, in r²SCAN, HSE06 and PBEsol, all on that one structure, with a cutoff of 450 eV, real-space projectors, Gaussian smearing of 0.05 eV, the Γ point, and the Coulomb kernel cut off across the vacuum. The PAW files are Ga_d, N_GW, F, H, Hf_sv_GW and Cl_GW. Each energy is the difference of two self-consistent total energies, with and without the hole (ΔSCF). The hole is spherical and has no spin, and the rest of the core is frozen. The runs have no spin. The electron leaves the slab. Our own classical correction turns the thin slab, with a hole in every cell, into a thick solid with one hole. It treats the hole as a charge in a layered dielectric (after Komsa and Pasquarello, Phys. Rev. Lett. 110, 095505, 2013), whose permittivity is the slab's own answer to a field in r²SCAN. With a hole the bands' fillings are held, with few or no empty bands, so VASP's warnings of too few bands and of their order are expected. The energy is minimised until a step gains under 3 meV, or for at most 16 steps (twice, if those still gain over 30), in PBEsol from the ground state's orbitals, and then in each other functional from the last one's. That aims at the state which grows out of the ground state, though where the hole pulls an empty level down, electrons can drift into it. Charges are Bader's, from critic2, and count the hole's own. They're only a rough guide to a shift, since a hole makes its atom's basin swell, and the border between two atoms of one element moves easily. So a species' gain of Bader electrons overstates what the hole draws from the slab, most of all where its atom is bonded to the surface. A bond here is a distance within about 0.4 Å of the sum of two covalent radii.", "scale": "The calculation gives only differences, so each functional is made to match one measured line of each element, which no shift depends on: Hf 4f7/2 at 14.2 eV from the Fermi level in hafnium (as given by the X-Ray Data Booklet), with HSE06 made to match r²SCAN on HfCl4 gas instead; Cl 2p3/2 at 207.39 eV in HCl gas (as given by Beach, 1985); Ga 2p3/2 at 1116.4 eV from the Fermi level in gallium (as given by the X-Ray Data Booklet), with HSE06 made to match r²SCAN on GaMe3 gas instead; F 1s at 694.31 eV in HF gas (as given by Beach, 1985); N 1s at 405.52 eV in NH3 gas (as given by Jana and Herbert, 2023). ", "known_errors": "Our lab check was on OH, water and small molecules on oxides, half of them on TiO₂. r²SCAN missed 14 measured shifts between two lines of one element in one sample by 0.30 eV on average, or 11% of their mean size (HSE06 by 0.31 eV and PBEsol by 0.29 eV), and by 1.1 at most, and had the right sign in 14 of the 14 of 0.2 eV or more. It missed 4 distances between lines of unlike elements by 0.34 eV on average, or 0.16% (HSE06 by 0.26 eV and PBEsol by 0.53 eV), and by 0.5 at most. That met our own marks. It had no case like this one, with such a species on this sort of substrate, so these values' errors may be larger. A transition metal's own line in a compound is less sure: r²SCAN missed 6 measured shifts of Ti, Cr, Fe and Co between gases by 0.45 eV on average, or 18% (HSE06 by 0.30 eV). The scale of Hf and Ga is set in a metallic crystal, and carries over to other materials less well. On such scales r²SCAN's binding energies of gases were off from measurements by -0.1 to +0.1 eV for Sn, -1.2 to -0.3 eV for Ti, -1.1 to -0.3 eV for Cr, +0.3 to +0.4 eV for Fe and +0.2 to +0.9 eV for Co (at most 0.3%), and no other element was tested. A distance between such a line and another element's has that error too, and shifts between like compounds should be surer. On the molecules by which we chose the PAW files, r²SCAN's shifts differed on average from those of all-electron PySCF, whose whole core relaxes, by 0.04 eV for Hf (2%; 3 molecules; 0.25 eV in the final-state part alone), 0.09 eV for Cl (3%; 7 molecules; 0.03 eV in the final-state part alone), 0.04 eV for Ga (2%; 4 molecules; 0.29 eV in the final-state part alone), 0.03 eV for F (3%; 8 molecules; 0.01 eV in the final-state part alone) and 0.04 eV for N (1%; 8 molecules; 0.02 eV in the final-state part alone). In tests on a few insulators and semiconductors, a line moved by 0.03 eV on average and 0.16 at most with the holes twice as far apart, at the same coverage (21 holes, in PBEsol); by 0.03 eV on average and 0.10 at most with a thicker slab (9 holes, in PBEsol); by 0.01 eV on average and 0.08 at most with a finer k-mesh (15 holes, in PBEsol); by 0.03 eV on average and 0.13 at most with a cutoff of 600 eV and exact projectors (9 holes, in r²SCAN). Between our thin slabs of one compound, the distance of the substrate's own lines from each other varies by up to about 0.4 eV (0.7 in SrTiO₃). No shift of a surface species from a free molecule was checked against measurements, and such a one also has the error of the face's vacuum level. The lines are for this coverage, and include the field of the species in the other cells. In three PBEsol tests outside metals, a quarter of the coverage moved a line by 0.14 to 0.37 eV, or 14 to 27% of the species' change to the vacuum level. A line also depends on its structure: bonds 0.02 Å shorter moved one molecule's Hf 4f by 0.22 eV.", "substrate": {"about": "Its own lines are of a hole on one atom near the clean slab's middle, which is only 6 Å under its outermost atoms, moved by their initial-state shifts to the mean of that element's atoms there.", "binding_energy_eV": {"Ga 2p3/2": {"r²SCAN": 1123.67, "HSE06": 1123.79, "PBEsol": 1123.42}, "N 1s": {"r²SCAN": 403.72, "HSE06": 403.88, "PBEsol": 403.84}}, "electronic_permittivity_in_the_slab's_middle_in_r²SCAN": 5.3, "change_of_the_vacuum_level_from_the_clean_face's_in_r²SCAN_eV": 0.75}, "lines": [{"line": "Hf 4f7/2", "atom": "Hf1", "which_is": "Hf in Cl4Hf, bonded to 4 Cl, and to 2 F of the surface", "atoms_like_it_with_itself": 1, "bond_lengths_ang": {"Cl": [2.31, 2.32, 2.41, 2.89], "surface F": [1.95, 2.22]}, "height_over_the_clean_face's_outermost_heavy_atom_ang": 1.9, "binding_energy_eV": {"r²SCAN": 23.04, "HSE06": 23.09, "PBEsol": 22.59}, "shifts": [{"from": "free HfCl4's Hf bonded to 4 Cl", "eV": {"r²SCAN": -1.22, "HSE06": -1.18, "PBEsol": -1.3}, "initial-state_part_in_r²SCAN_eV": -0.33, "final-state_part_in_r²SCAN_eV": -0.89}], "in_r²SCAN": {"bader_charge_without_and_with_the_hole_e": [2.48, 2.54], "species'_gain_of_bader_electrons_with_the_hole": 0.24, "correction_for_the_hole's_images_already_included_eV": 4.07}}, {"line": "Cl 2p3/2", "atom": "Cl2", "which_is": "Cl in Cl4Hf, bonded to Hf, and to Ga of the surface", "atoms_like_it_with_itself": 1, "bond_lengths_ang": {"Hf": [2.89], "surface Ga": [2.19]}, "hydrogen_bonds": ["accepted from N, 2.47 Å from the H"], "height_over_the_clean_face's_outermost_heavy_atom_ang": 0.5, "binding_energy_eV": {"r²SCAN": 205.36, "HSE06": 205.41, "PBEsol": 205.29}, "shifts": [{"from": "free HfCl4's Cl bonded to Hf", "eV": {"r²SCAN": -0.77, "HSE06": -0.74, "PBEsol": -0.85}, "initial-state_part_in_r²SCAN_eV": 0.67, "final-state_part_in_r²SCAN_eV": -1.44}], "in_r²SCAN": {"bader_charge_without_and_with_the_hole_e": [-0.59, 0.06], "species'_gain_of_bader_electrons_with_the_hole": 0.25, "correction_for_the_hole's_images_already_included_eV": 3.69}}, {"line": "Cl 2p3/2", "atom": "Cl3", "which_is": "Cl in Cl4Hf, bonded to Hf", "atoms_like_it_with_itself": 3, "bond_lengths_ang": {"Hf": [2.41]}, "hydrogen_bonds": ["accepted from N, 2.49 Å from the H"], "height_over_the_clean_face's_outermost_heavy_atom_ang": 1.7, "binding_energy_eV": {"r²SCAN": 204.26, "HSE06": 204.31, "PBEsol": 204.25}, "shifts": [{"from": "free HfCl4's Cl bonded to Hf", "eV": {"r²SCAN": -1.87, "HSE06": -1.84, "PBEsol": -1.89}, "initial-state_part_in_r²SCAN_eV": -0.77, "final-state_part_in_r²SCAN_eV": -1.1}], "in_r²SCAN": {"bader_charge_without_and_with_the_hole_e": [-0.65, 0.07], "species'_gain_of_bader_electrons_with_the_hole": 0.15, "range_of_the_like_atoms'_initial-state_shifts_from_this_one_eV": [-0.1, 0.05], "correction_for_the_hole's_images_already_included_eV": 3.98}}, {"line": "Ga 2p3/2", "atom": "Ga4", "which_is": "surface Ga bonded to 3 N, and to Cl of the species", "atoms_like_it_with_itself": 1, "bond_lengths_ang": {"N": [1.93, 1.94, 1.94], "species Cl": [2.19]}, "height_over_the_clean_face's_outermost_heavy_atom_ang": -1.6, "binding_energy_eV": {"r²SCAN": 1124.12, "HSE06": 1124.25, "PBEsol": 1123.83}, "shifts": [{"from": "the substrate's own line", "eV": {"r²SCAN": 0.45, "HSE06": 0.47, "PBEsol": 0.41}, "initial-state_part_in_r²SCAN_eV": 0.23, "final-state_part_in_r²SCAN_eV": 0.22}], "in_r²SCAN": {"bader_charge_without_and_with_the_hole_e": [1.62, 1.94], "correction_for_the_hole's_images_already_included_eV": 3.47}}, {"line": "F 1s", "atom": "F5", "which_is": "surface F bonded to Hf of the species", "atoms_like_it_with_itself": 1, "bond_lengths_ang": {"species Hf": [1.95]}, "hydrogen_bonds": ["accepted from N, 2.17 Å from the H"], "height_over_the_clean_face's_outermost_heavy_atom_ang": 0.8, "binding_energy_eV": {"r²SCAN": 690.44, "HSE06": 690.42, "PBEsol": 690.37}, "in_r²SCAN": {"bader_charge_without_and_with_the_hole_e": [-0.73, 0.01], "correction_for_the_hole's_images_already_included_eV": 3.86}}, {"line": "F 1s", "atom": "F6", "which_is": "surface F bonded to Ga, and to Hf of the species", "atoms_like_it_with_itself": 1, "bond_lengths_ang": {"Ga": [1.82], "species Hf": [2.22]}, "height_over_the_clean_face's_outermost_heavy_atom_ang": 0.0, "binding_energy_eV": {"r²SCAN": 691.71, "HSE06": 691.7, "PBEsol": 691.56}, "in_r²SCAN": {"bader_charge_without_and_with_the_hole_e": [-0.77, -0.03], "correction_for_the_hole's_images_already_included_eV": 3.7}}], "agreement_of_the_functionals": {"shifts_whose_sign_they_agree_on": 4, "shifts_whose_sign_they_disagree_on": 0, "their_mean_span": "0.08 eV, or 8% of the shifts' mean size"}, "clean_face's_top_atoms'_binding_energies_in_r²SCAN_eV": ["F bonded to Ga, 0.0 Å deep: 690.48", "Ga bonded to F and 3 N, 1.6 Å deep: 1123.90", "Ga bonded to 4 N, 2.5 Å deep: 1123.97"], "structure": {"about": "In Å, with z along the outward normal. The atoms with lines are numbered, and the rest of the species and the slab's nearest atoms follow.", "cell_ang": [[10.845, 0.0, 0.0], [-4.937, 9.095, 0.0], [0.0, 0.0, 27.0]], "atoms": ["Hf1 0.00 0.00 0.00", "Cl2 2.35 0.91 -1.41", "Cl3 1.26 -2.04 -0.23", "Ga4 1.80 1.48 -3.46", "F5 -0.50 1.55 -1.08", "F6 -0.71 -0.81 -1.94", "Cl 1.06 1.01 1.79", "Cl -2.02 -0.62 0.93", "Ga -1.02 -0.03 -3.56", "N 0.87 3.17 -3.50", "N 0.72 0.15 -4.38", "N 3.49 1.67 -4.40", "H -2.05 1.95 -2.55", "H 0.44 -2.64 -2.51", "H 0.67 3.47 -2.54", "H 3.19 -1.14 -2.52", "N -1.93 1.65 -3.52", "N -2.09 -1.36 -4.42", "N 0.56 -2.92 -3.49", "F -3.37 -2.25 -1.91", "F 5.05 2.32 -1.91", "Ga 4.41 -0.03 -4.36", "Ga 1.63 -1.56 -4.35", "Ga 1.94 4.53 -4.36", "Ga 4.60 2.98 -3.48", "Ga 0.40 0.72 -6.23", "Ga 3.19 2.23 -6.23", "Ga -0.85 3.01 -4.37", "N 3.35 -1.41 -3.49", "Ga -1.17 -3.06 -4.36", "F -3.07 3.78 -1.91", "Ga -3.78 -1.58 -3.48"]}, "run_times": ["the ground state of a slab in VASP, in PBEsol and then r²SCAN and then HSE06, with its answer to a field (125 atoms): 3,241 s on 16 vCPUs (AMD EPYC).", "a core hole of a slab in VASP, in PBEsol and then r²SCAN and then HSE06, 6 runs (125 atoms): 1,739 to 2,061 s each on 16 vCPUs (AMD EPYC)."]}